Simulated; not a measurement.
{"formula": "CuGa3", "space_group": "Immm", "property": "plasma frequency and Fermi velocity", "method": {"name": "r²SCAN", "program": "The DFT code and BoltzTraP2 26.3.1", "known_error": "In our tests on 28 metals, its plasma frequencies missed the measured ones by 13% in the median and were mostly too high, most of all in the magnets Fe and FeSn, at 1.7 and 2.6 times the measured."}, "notes": ["BoltzTraP2 interpolated the bands from 1737 irreducible k-points. The sums over the Fermi surface are at 300 K, without spin–orbit coupling. The plasma frequency is Drude's, unscreened. All electrons are taken to have one mean free path λ, which isn't calculated. Correlations that make electrons heavier are left out."], "values": {"plasma_frequency_eV": 7.31, "rms_fermi_velocity_1e5_m_per_s": 10.5, "resistivity_times_mean_free_path_1e-16_ohm_m2": 10.1, "lowest_plasma_frequency_eV": 6.53, "highest_plasma_frequency_eV": 7.97, "resistivity_times_mean_free_path_along_best_axis_1e-16_ohm_m2": 8.92, "resistivity_times_mean_free_path_along_worst_axis_1e-16_ohm_m2": 12.3}, "structure": {"cell": {"a": 4.007, "b": 5.778, "c": 11.506}, "sites": [["Cu", "4i", 0, 0, 0.1659], ["Ga", "4g", 0, 0.2795, 0], ["Ga", "8l", 0, 0.2406, 0.3451]], "relaxed_in": "r²SCAN", "starting_structure": "a calculated one from the Alexandria database"}, "ground_state": {"method": "r²SCAN", "program": "dft", "energy_above_hull_meV_per_atom": 41, "magnetic_order": "none"}, "notes_on_the_results": {"notes": ["The plasma frequency is 7.97 eV along a, 7.35 along b and 6.53 along c, with a root mean square of 7.31. On their own k-mesh, these sums have 0.31 states per eV and atom at the Fermi level.", "The resistivity times λ is 8.92 × 10⁻¹⁶ Ω m² along a, 9.72 along b and 12.3 along c, with a harmonic mean of 10.1."]}, "run_times": {"this_property": ["r²SCAN single point with band energies (8 atoms, 320 k-points, bands at 98 k-points): 24 s on 4 vCPUs (AMD EPYC).", "r²SCAN single point with band energies, 6 runs (8 atoms, 320 k-points): from 9 s (bands at 249 k-points) to 16 s (bands at 1,737 k-points) on 16 vCPUs (AMD EPYC), summing to 77 s.", "BoltzTraP2, band interpolation and Boltzmann transport, 4 runs (8 atoms, 8 bands): from 12 s (249 irreducible k-points) to 22 s (1,737 irreducible k-points) on 4 vCPUs (AMD EPYC), summing to 62 s.", "Together these used 26 vCPU-minutes."]}}